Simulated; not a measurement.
{"formula": "YMgPt2P2", "space_group": "P6_3/mmc", "property": "Bader charges", "method": {"name": "r²SCAN, with Bader's analysis of the density", "program": "our DFT code", "known_error": "In our tests on over 100 crystals, our DFT code's and VASP's mean charges of an element differed by 0.01 e in the median, and by about 0.3 e at most, in perchlorates, where our DFT code's match a calculation with all the electrons."}, "notes": ["A Bader charge is not an oxidation state: in a salt it's usually smaller, and in an alloy it also counts how the atoms share the space.", "Our own script averages the atoms' charges, and gives any maximum of the density on a bond between two like atoms of a non-metal or metalloid to those atoms.", "Electrons between the atoms, as in an electride, count as an atom's unless the density has a maximum there.", "The values leave out spin–orbit coupling."], "structure": {"cell": {"a": 4.026, "c": 15.011}, "sites": [["Y", "2a", 0, 0, 0], ["Mg", "2b", 0, 0, 0.25], ["Pt", "4f", "1/3", "2/3", 0.143], ["P", "4f", "1/3", "2/3", 0.6208]], "relaxed_in": "r²SCAN", "starting_structure": "a calculated one, made by putting other elements into a structure from the Materials Project or the Crystallography Open Database and relaxing it with the learned potential PET-OMat"}, "values": {"mean_charges_e": {"Y": 1.85, "Mg": 1.67, "Pt": -1.13, "P": -0.62}, "mean_basin_volumes_Å3": {"Y": 14.3, "Mg": 5.7, "Pt": 23.7, "P": 19.0}}, "ground_state": {"method": "r²SCAN", "program": "our DFT code", "energy_above_hull_meV_per_atom": 12, "magnetic_order": "none"}, "run_times": {"this_property": ["Our DFT code, r²SCAN single point with Bader charges (12 atoms, 576 k-points): 30 s on 4 vCPUs (AMD EPYC)."]}}